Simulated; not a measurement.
{"formula": "MgTi2FeIr2Ga2", "space_group": "P-4m2", "property": "magnetic ground state among collinear orders", "method": {"name": "r²SCAN", "program": "dft", "known_error": "On metals of V to Ni other than oxides and halides in our tests, it told rightly whether a magnet has a net moment or is an antiferromagnet in 82 of 96, made strong magnets' net moments 14% too large on average, and gave moments to 13 of 22 that have no magnetic order. Its competing phases and elements may have used any of our builds. Put on one zero, their energies agreed within 0.13 meV per atom in nine of ten, but about one magnetic run in fifty ended in another state."}, "notes": ["The moments are spins alone, and a site's is that within a sphere whose radius is about 0.4 of its atom's shortest bond.", "A label such as Ir1 counts that element's sites, in the structure's order.", "The values with spin–orbit coupling rest on a further run, with no atom moved and the spins started along c. All the others leave it out.", "r²SCAN puts the magnetic metals Cr, Fe and Co too low in energy beside many of their compounds, so one that has been made can seem unstable, most of all where that element is among its competing phases.", "Plain r²SCAN's moments in the antiferromagnetic metals that we tested were about right where the measured ones are large, but 1 to 2 μB too high where those are about 2 μB or less. Plain r²SCAN also gives moments, small or large, to many metals that have no magnetic order."], "caution": "Some of these results are doubtful; see the notes after them.", "values": {"magnetic_order": "antiferromagnetic", "kind_of_order_is_decided_in_this_method": true, "net_moment_μB_per_formula_unit": 0.0, "site_moments_μB": {"Fe": [2.53, -2.53], "Ir1": [0.12, -0.12]}, "with_spin_orbit": {"sizes_of_spin_moments_μB": {"Fe": 2.57}}, "without_it_on_the_same_k_points": {"sizes_of_spin_moments_μB": {"Fe": 2.57}}, "list_of_orders": [{"order": "the ground state's order (spins opposed in all of the Fe–Fe pairs at 4.29 Å and none at 6.24 Å)", "energy_meV_per_magnetic_atom": -105}, {"order": "spins opposed in all of the Fe–Fe pairs at 4.29 Å and all at 6.24 Å", "energy_meV_per_magnetic_atom": -43}, {"order": "parallel spins", "energy_meV_per_magnetic_atom": 0}, {"order": "spins opposed in none of the Fe–Fe pairs at 4.29 Å and all at 6.24 Å", "energy_meV_per_magnetic_atom": 27}]}, "structure": {"cell": {"a": 4.313, "c": 6.197}, "sites": [["Mg", "1a", 0, 0, 0], ["Ti", "2g", 0, 0.5, 0.2654], ["Fe", "1c", 0.5, 0.5, 0.5], ["Ir", "1b", 0.5, 0.5, 0], ["Ir", "1d", 0, 0, 0.5], ["Ga", "2g", 0, 0.5, 0.7402]], "relaxed_in": "r²SCAN", "starting_structure": "a calculated one from the Open Quantum Materials Database"}, "ground_state": {"method": "r²SCAN", "program": "dft", "energy_above_hull_meV_per_atom": 62}, "notes_on_the_results": {"notes": ["By their coarse meshes of k-points, the list's energies can be several meV off.", "Spins are opposed in all of the Fe–Fe pairs at 4.31 Å and in none at 6.10 Å. The spins form alternating (110) layers, 3.0 Å apart.", "This is the lowest state found from 11 collinear starts. The list's distances and energies, per Fe, are from rougher runs with fewer k-points, on the structure relaxed from parallel spins. With the two compared states relaxed and with the full k-points, this state lies 106 meV per Fe below parallel spins. The list leaves out further states, from +55 up."]}}